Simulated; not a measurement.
{"fragment": "I", "formula": "I", "covered_by": "I*, 8 in the cell, or 5.2 a nm²", "face": "NbSi₂(10-12)", "about": "Part of a network of reactions for the thermal atomic layer deposition of NbSi2 on itself. The slab was cut from the crystal at rev-vdW-DF2's lattice (a = 4.810, c = 6.607 Å), and is 7.6 Å thick, with its lowest 52% of atoms held and Si outermost. In rev-vdW-DF2 it had the lowest surface energy, by only 1 to 3%, of 24 endings of 6 low-index faces that aren't polar, each in its smallest cell, at chemical potentials midway between those of the film's equilibria with its two neighbouring solids. In rev-vdW-DF2's tests of this slab with Cl, CO and an adatom, a finer k-mesh than the energies' moved an energy of adsorption by up to 0.006 eV (0.5%), a wider cell (where the site was the same) by 0.01 eV (1.0%), and more held layers by 0.03 eV (2.5%), where the percentages are of those energies' mean size.", "method": "Plane-wave PAW DFT in our DFT code. rev-vdW-DF2 made the structures and vibrations, from starts that learned potentials proposed, and r²SCAN+rVV10, optB88-vdW and RPBE are single points on those structures. optB88-vdW is close kin to rev-vdW-DF2, so their agreement shows little. RPBE has no dispersion, so it binds large fragments too weakly, to the slab and to each other. A star marks what is adsorbed. Energies are electronic, with no zero-point energy unless they say so. PET-MAD ran with D3 dispersion. The slab is Nb27Si60, with its lowest 45 atoms held, in a cell of 1.53 nm² by 22.5 Å, with a dipole correction. Its k-mesh is 2×2 shifted for structures and 3×3 shifted for energies, which are extrapolated from a Gaussian smearing of 0.2 eV. Each energy had a search for lower electronic states. rev-vdW-DF2's also tested for a magnet, and the other methods have spin only where it found one. In a bond or a structure the slab's atoms are marked (s) and the layer's (l), and z is from the slab's highest atom under the layer alone. Atoms count as bonded within 1.22 times the sum of their covalent radii plus 0.1 Å, and hollows of different stacking aren't told apart. Wavenumbers are with the slab held still, so by the reduced mass the stretch of a bond to one of its atoms is too low, by up to about half where that atom is much the lighter. The layer is held still too, so the stretch of a heavy atom's bond to one of its light atoms can be several times too low. The layer's copies are spectators, and whatever the equation names is added to them. Every structure has that same count, which stay whole on the slab but are arranged anew, and its energy is taken against the layer alone, as its own search arranged it, which needn't be the lowest way. What is added can squeeze the spectators into the rest of a small cell, which can cost more than on a wide face at this coverage. Only a metal atom that is added, bare or in a complex, may bond to spectators, and not if one of its ligands is their like. Any other bond to one counts as another species, and so as another step. Whether such a layer would form, or last at a process's temperature, isn't tested here.", "the_layer_alone_in_rev-vdW-DF2": {"copies_by_their_bonds": {"I to 1 Nb and 1 Si": 6, "I to 1 Si": 2}}, "known_errors": ["Against 9 binding energies of H, O and small molecules on Ru, Rh and Ir, derived from measurements, the mean absolute error was 0.33 eV (29% of the mean size) in rev-vdW-DF2, 0.49 (43%) in r²SCAN+rVV10, 0.33 (29%) in optB88-vdW and 0.29 (25%) in RPBE. In rev-vdW-DF2, all of them were too strong. RPBE's error is mostly that of NH₃ and two alkanes, which it binds too weakly or not at all. In rev-vdW-DF2, 7 differences between them of over 0.2 eV (0.61 on average) were 25% off, and 100% had the right sign. So rev-vdW-DF2 missed our pass mark (0.2 eV and 25%, with differences under 50% off and 85% right in sign). Trends between faces are barely tested. No measured case had a halogen, a precursor or a large ligand, or was on Mo or a compound.", "That check is of clean faces. Among spectators only two values were checked, water's binding among O on Ru and CO's barrier to burning among O on Rh (with 0.44 of a layer, against the measured 0.5), and the mean absolute error was 0.18 eV (20% of the mean size) in rev-vdW-DF2, 0.33 (37%) in r²SCAN+rVV10, 0.18 (21%) in optB88-vdW and 0.27 (30%) in RPBE. These are too few for a pass.", "A lower arrangement may exist. A fragment that is no step's reactant has seldom had such a start.", "Of 161 random states and tops on covered faces, a search twice as long from another seed found one lower by over 0.1 eV for 29 (18%), by 1.12 eV at most, and only a higher one for 25. It found one for 1 of the 2 that had none.", "In 14 random cases with no spin in the narrower cells, VASP's r²SCAN+rVV10 gave the saddles' heights over their two ends within 0.008 eV of this program's on average (1.0% of their mean size), and 0.04 eV at worst."], "search": "The learned potential PET-MAD relaxed 118 starts, and then 64 changes to the lowest. Some were set aside, as it bonded to a spectator (5 starts). Another learned potential relaxed the lowest again. DFT relaxed 5 of the proposed structures.", "reaction": "I(g) → I*", "its_energy_eV": {"covered": {"rev-vdW-DF2": -2.54, "r²SCAN+rVV10": -2.56, "optB88-vdW": -2.58, "RPBE": -1.93, "range": "0.65 eV, 27% of their mean size (0.04 eV without RPBE)", "signs": "agree"}, "clean": {"rev-vdW-DF2": -2.82, "r²SCAN+rVV10": -2.89, "optB88-vdW": -2.77, "RPBE": -2.25}}, "rise_from_the_clean_face_eV": {"rev-vdW-DF2": 0.27, "r²SCAN+rVV10": 0.33, "optB88-vdW": 0.19, "RPBE": 0.33, "range": "0.14 eV, 50% of their mean size (0.14 eV without RPBE)", "signs": "agree"}, "in_rev-vdW-DF2": {"bonded": "I to 1 Si", "bonded_on_the_clean_face": "I to 1 Nb and 1 Si", "bonds_to_the_slab_Å": {"I1–Si(s)": [2.55]}, "bader_charge_e": -0.44, "work_function_eV": {"the_layer_alone": 4.75, "with_it": 4.88}, "to_the_nearest_spectators_Å": ["I1–I(l) 3.96", "I1–I(l) 4.04", "I1–I(l) 4.47"], "structure_Å": "I1 0.00 0.00 2.43; Si(s) -0.43 0.64 0.00; I(l) -3.50 1.75 1.83; I(l) 3.83 -0.74 1.38; I(l) 0.60 -4.31 1.38"}, "run_times": ["a search for a fragment's layers with the learned potential PET-MAD (103 atoms): 1,825 s on 16 vCPUs (AMD EPYC).", "anneals by molecular dynamics, and relaxations with a learned potential, and not DFT (95 atoms): 102 s on one shared H100.", "relaxations with a learned potential, and not DFT, 2 runs (95 to 96 atoms): 1 to 2 s each on one shared H100.", "rev-vdW-DF2 relaxation of a slab in our DFT code, 10 runs (95 to 96 atoms): 65 to 648 s each on 16 vCPUs (AMD EPYC, Intel Xeon).", "rev-vdW-DF2 single point on a slab in our DFT code, with a search for lower electronic states, 5 runs (95 to 96 atoms): 28 to 556 s each on 16 vCPUs (AMD EPYC, Intel Xeon).", "a search for a fragment's poses with the learned potential PET-MAD (88 atoms): 99 s on 16 vCPUs (AMD EPYC).", "a search for a fragment's poses among spectators with the learned potential PET-MAD (96 atoms): 345 s on 16 vCPUs (AMD EPYC).", "r²SCAN+rVV10 single point on a slab in our DFT code, with a search for lower electronic states, 2 runs (95 to 96 atoms): 177 to 211 s each on 16 vCPUs (AMD EPYC).", "optB88-vdW single point on a slab in our DFT code, with a search for lower electronic states, 2 runs (95 to 96 atoms): 44 to 49 s each on 16 vCPUs (AMD EPYC).", "RPBE single point on a slab in our DFT code, with a search for lower electronic states, 2 runs (95 to 96 atoms): 45 to 89 s each on 16 vCPUs (AMD EPYC, Intel Xeon).", "rev-vdW-DF2 force constants of an adsorbate by finite differences in our DFT code (96 atoms): 272 s on 16 vCPUs (Intel Xeon)."]}